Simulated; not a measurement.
{"formula": "SrMoON2", "space_group": "Pmc2_1", "property": "Bader charges", "method": {"name": "r²SCAN, with Bader's analysis of the density", "program": "our DFT code", "known_error": "In our tests on over 100 crystals, our DFT code's and VASP's mean charges of an element differed by 0.01 e in the median, and by about 0.3 e at most, in perchlorates, where our DFT code's match a calculation with all the electrons."}, "notes": ["Sites are numbered by element in the order of the structure's list, and are given only where an element's atoms differ by 0.05 e or more.", "A Bader charge is not an oxidation state: in a salt it's usually smaller, and in an alloy it also counts how the atoms share the space.", "Our own script averages the atoms' charges, and gives any maximum of the density on a bond between two like atoms of a non-metal or metalloid to those atoms."], "values": {"mean_charges_e": {"Sr": 1.6, "Mo": 2.38, "O": -1.26, "N": -1.36}, "charges_of_unlike_sites_e": {"N1": -1.31, "N2": -1.41}, "mean_basin_volumes_Å3": {"Sr": 16.2, "Mo": 10.3, "O": 13.4, "N": 14.2}}, "structure": {"cell": {"a": 3.722, "b": 6.117, "c": 5.998}, "sites": [["Sr", "2b", 0.5, 0.1789, 0], ["Mo", "2a", 0, 0.3084, 0.5001], ["O", "2a", 0, 0.073, 0.7069], ["N", "2a", 0, 0.4574, 0.168], ["N", "2b", 0.5, 0.2494, 0.4243]], "relaxed_in": "r²SCAN", "starting_structure": "a calculated one from the Open Quantum Materials Database"}, "ground_state": {"method": "r²SCAN", "program": "our DFT code", "energy_above_hull_meV_per_atom": 29, "magnetic_order": "none"}, "notes_on_the_results": {"notes": ["The remaining notes are on the crystal's structure and ground state.", "The crystal's relaxation began in space group Pmc2_1 with 20 atoms in the primitive cell, and ended within 0.03 Å of a smaller cell in that group.", "At its size, the gap in r²SCAN is typically 20 to 40% too narrow, by our tests, and can be under half the real one."]}, "run_times": {"this_property": ["Our DFT code, r²SCAN single point with Bader charges (10 atoms, 300 k-points): 42 s on 4 vCPUs (Intel Xeon)."]}}